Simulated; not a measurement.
{"material": "amorphous SiO₂/largely crystalline HfO₂ with an oxide layer of Ti", "family": "dipole layers between amorphous silica and largely crystalline hafnia", "design": {"dopant": "Ti", "codopant": null, "share": 50}, "added_cations_1e14_per_cm2": {"Ti": 7.26}, "method": "Learned potentials made this structure. NEP89 quenched the two films, and PET-MAD relaxed them, and then, with every mass set to 25 u, melted the middle of the stack at 5000 K, held it at 3200 K for 4.5 ps, cooled it to 1400 K in 9 ps and then to 100 K, and relaxed it. r²SCAN at 500 eV (PAW, Γ point, dipole correction) then relaxed it for up to 12 steps, towards 0.12 eV/Å. Atoms tagged 0 stayed where the potentials put them, and those tagged 2 moved as one body. The undoped stacks' and crystalline oxides' values were calculated beforehand in the DFT code, with the same PAW files. A threshold shift is the vacuum step of a blank, which is the same stack with a layer of HfO₂, less this stack's.", "check_against_measurements": "This method missed its check: for six elements, differences between mean shifts were 0.32 V off, where 0.25 was allowed and predicting no change gives 0.44. That supports a large change's direction, and not its size. The other quantities are unchecked. Measured with Ti alone, in other stacks: about +0.25 V for 1 nm of its oxide (Maeng et al., Applied Physics Letters 96, 082905, 2010).", "limits": "There is no silicon channel, gate metal or fixed charge, and the layer was put at the interface by hand. The potentials have no explicit long-range electrostatics. PET-MAD's energies favour large dipoles more than r²SCAN's do, so it probably exaggerates differences between layers. The slab's free faces can set its gap. The melt's height is fixed by an assumed volume for each oxide, which the added thickness mostly repeats.", "note": "This is one small glass. Its step scatters from glass to glass by 0.6 to 1.2 V, depending on the layer, so only the mean of many is a prediction. A state's shares are as the DFT code divides it among the atoms, and another division would give other shares.", "zero_of_the_shifts": "The blank only adds HfO₂ to HfO₂, which should shift nothing, yet its vacuum step lies 0.26 ± 0.05 V from that of the stack with no layer, for an unknown cause. So the zero of these shifts is unsure by about that much, and those from the blank were mostly more negative than the measured ones. This layer's mean shift is negative from the blank and positive from the stack with no layer, so the calculation doesn't show which way it moves a threshold.", "threshold_shift_of_all_cells_V": {"mean": -0.029, "standard_error": 0.062, "cells": 127, "mean_from_the_stack_with_no_layer": 0.234}, "r2SCAN": {"vacuum_step_hafnia_less_silica_eV": -0.97, "slab_gap_eV": 3.15, "highest_filled_state_shares": {"O": 0.95, "Si": 0.0, "Hf": 0.05, "Ti": 0.0}, "lowest_empty_state_shares": {"O": 0.19, "Si": 0.0, "Hf": 0.03, "Ti": 0.78}, "threshold_shift_V": -0.55, "largest_force_left_eV_per_angstrom": 0.075, "dopants": {"Ti": {"effective_coordination_number": 4.36, "oxygen_bond_angstrom": 1.866, "share_of_its_oxygens_on_Si": 0.31, "share_of_its_oxygens_on_Hf": 0.62}}, "Si_O_Si_bridges": 42, "oxygens_on_one_Si": 12, "O_O_bonds": 0}, "structure_from_the_learned_potentials": {"cell_angstrom": [10.5, 10.5, 29.0], "elements": "O Si O Si O O O Si O O Si Si O O Si Si O Si O Si O O O O O O Si O O Si Si O Si O O O O O O O O O Si O Si Si Si Si O O O O O O O O Si Si O O O O Si Si O O Si O O O O Si O O Hf O Hf O O O O O O O Hf Hf O Hf O O O O O O O O O O O Hf O Hf O O O Hf Hf O Hf O Hf O O O O Hf O O O O O Hf Hf Hf O Hf O Hf O O O O O Hf Hf O Hf Hf Hf O Hf O Hf O O Ti Ti Ti Ti O O O Ti O O O O O Ti O Ti Ti O O O O O O", "tags": "100110101110011100010110001110011100100000011001011110001000101100111110121121111111111222122111222222212111222122212121222111112221211222211122111111111111111111111111", "positions_angstrom": [[5.352, 1.189, 12.381], [8.084, 5.656, 6.606], [2.458, 1.23, 7.802], [0.721, 1.457, 12.077], [4.259, 6.021, 9.869], [4.621, 7.228, 5.511], [2.4, 3.139, 9.847], [8.967, 0.831, 7.19], [4.119, 6.911, 12.208], [5.759, 7.977, 10.384], [2.786, 3.466, 11.378], [7.81, 8.662, 6.807], [7.625, 8.585, 8.441], [7.395, 7.68, 15.445], [2.531, 6.511, 12.104], [6.522, 9.126, 9.543], [8.011, 5.58, 8.234], [2.859, 3.557, 5.773], [8.404, 7.239, 6.279], [7.653, 4.591, 11.677], [5.014, 1.647, 7.249], [7.308, 9.846, 10.781], [2.056, 2.351, 12.312], [6.356, 9.006, 6.175], [0.539, 3.223, 7.971], [4.599, 8.04, 7.974], [5.62, 2.394, 11.328], [8.754, 4.732, 10.482], [6.439, 5.697, 11.575], [5.016, 5.669, 5.925], [3.93, 6.607, 8.401], [5.467, 9.926, 14.342], [1.253, 7.386, 9.286], [2.33, 4.938, 11.818], [9.648, 1.973, 6.242], [4.716, 5.544, 7.503], [0.859, 0.987, 10.504], [10.43, 6.488, 8.958], [6.643, 5.344, 5.841], [5.637, 10.237, 8.764], [2.336, 6.854, 8.158], [2.965, 3.714, 7.384], [6.07, 1.26, 8.396], [9.892, 2.311, 12.537], [5.21, 6.616, 11.042], [10.417, 3.417, 6.452], [4.815, 8.59, 6.445], [10.223, 9.789, 13.987], [9.85, 0.458, 8.485], [3.074, 4.592, 15.024], [9.17, 3.055, 15.129], [4.384, 3.415, 11.523], [1.779, 7.246, 10.837], [3.967, 4.629, 5.178], [7.546, 1.38, 7.748], [0.984, 8.976, 9.05], [5.447, 1.029, 14.012], [3.644, 0.997, 6.66], [3.87, 9.921, 6.23], [9.304, 4.615, 6.221], [8.472, 4.596, 13.075], [1.226, 3.705, 5.469], [8.948, 6.027, 9.51], [9.586, 3.533, 13.603], [8.76, 9.914, 6.402], [3.258, 1.998, 5.413], [0.202, 10.266, 9.644], [6.182, 4.908, 19.064], [5.779, 2.064, 9.753], [6.994, 3.132, 11.676], [0.688, 0.117, 12.983], [2.073, 2.758, 8.337], [1.942, 6.895, 13.596], [3.287, 9.1, 22.0], [3.19, 3.255, 19.294], [2.222, 5.104, 19.653], [1.535, 7.986, 22.286], [3.168, 1.612, 17.938], [10.164, 6.111, 15.478], [8.289, 0.364, 19.183], [4.287, 1.768, 14.874], [8.435, 4.932, 17.088], [7.322, 7.25, 18.145], [6.863, 1.656, 14.498], [3.877, 10.172, 18.092], [7.127, 9.322, 18.454], [1.488, 1.432, 15.714], [10.286, 0.073, 23.388], [8.534, 4.17, 23.815], [5.033, 4.17, 23.822], [4.031, 6.504, 17.921], [8.537, 1.364, 23.763], [1.537, 9.424, 23.812], [5.675, 0.094, 19.17], [9.537, 8.889, 17.364], [10.23, 6.738, 18.376], [10.284, 9.1, 21.999], [8.534, 9.422, 23.814], [5.034, 6.613, 23.765], [3.286, 5.32, 23.391], [10.282, 1.323, 21.804], [3.287, 0.069, 23.391], [1.532, 6.614, 23.757], [8.493, 2.654, 20.216], [1.531, 1.366, 23.761], [10.166, 1.778, 19.46], [10.25, 8.646, 19.273], [6.973, 2.509, 17.579], [6.785, 0.071, 23.391], [3.288, 3.85, 22.0], [8.533, 2.735, 22.289], [0.564, 10.479, 18.764], [6.781, 3.851, 22.001], [3.287, 1.323, 21.809], [5.036, 9.421, 23.818], [8.864, 7.012, 16.673], [6.78, 6.574, 21.809], [2.557, 9.521, 16.582], [6.782, 9.102, 21.999], [1.492, 2.471, 20.136], [10.285, 6.572, 21.804], [8.534, 7.986, 22.288], [6.784, 5.319, 23.393], [0.627, 10.476, 16.613], [9.783, 1.797, 17.339], [8.037, 1.357, 16.007], [5.236, 7.519, 20.192], [2.951, 2.718, 15.983], [1.538, 4.172, 23.814], [3.286, 6.574, 21.807], [5.038, 1.364, 23.767], [1.26, 7.563, 20.183], [8.536, 6.611, 23.758], [0.126, 5.536, 19.877], [3.334, 7.035, 19.655], [10.286, 3.848, 21.999], [5.035, 7.983, 22.29], [1.537, 2.734, 22.287], [10.286, 5.32, 23.388], [8.459, 8.316, 20.117], [6.77, 1.751, 19.634], [3.711, 3.993, 17.458], [5.034, 2.733, 22.291], [6.784, 1.325, 21.807], [3.061, 8.978, 19.26], [7.045, 6.364, 19.826], [2.528, 8.091, 15.278], [4.019, 5.679, 16.359], [5.896, 8.646, 15.574], [5.282, 8.94, 17.299], [1.095, 4.01, 16.35], [9.559, 0.249, 15.14], [6.702, 4.378, 17.44], [8.573, 5.535, 20.127], [9.905, 9.531, 10.83], [2.101, 6.72, 16.224], [10.319, 3.809, 18.738], [4.333, 7.53, 15.257], [8.542, 8.74, 11.52], [4.969, 2.707, 20.106], [1.238, 5.41, 14.884], [9.957, 3.698, 16.899], [0.498, 4.307, 13.683], [9.084, 8.908, 13.279], [0.744, 8.998, 14.988], [8.508, 7.195, 10.577], [5.754, 5.093, 16.112], [7.246, 10.168, 16.615]]}, "structure_after_r2SCAN": {"cell_angstrom": [10.5, 10.5, 29.0], "elements": "O Si O Si O O O Si O O Si Si O O Si Si O Si O Si O O O O O O Si O O Si Si O Si O O O O O O O O O Si O Si Si Si Si O O O O O O O O Si Si O O O O Si Si O O Si O O O O Si O O Hf O Hf O O O O O O O Hf Hf O Hf O O O O O O O O O O O Hf O Hf O O O Hf Hf O Hf O Hf O O O O Hf O O O O O Hf Hf Hf O Hf O Hf O O O O O Hf Hf O Hf Hf Hf O Hf O Hf O O Ti Ti Ti Ti O O O Ti O O O O O Ti O Ti Ti O O O O O O", "tags": "100110101110011100010110001110011100100000011001011110001000101100111110121121111111111222122111222222212111222122212121222111112221211222211122111111111111111111111111", "positions_angstrom": [[5.406, 1.161, 12.309], [8.084, 5.656, 6.606], [2.458, 1.23, 7.802], [0.77, 1.454, 12.022], [4.289, 6.016, 9.853], [4.621, 7.228, 5.511], [2.432, 3.135, 9.833], [8.967, 0.831, 7.19], [4.163, 6.904, 12.176], [5.787, 7.984, 10.384], [2.828, 3.465, 11.358], [7.81, 8.662, 6.807], [7.625, 8.585, 8.441], [7.523, 7.627, 15.344], [2.579, 6.511, 12.049], [6.539, 9.138, 9.545], [8.011, 5.58, 8.234], [2.859, 3.557, 5.773], [8.404, 7.239, 6.279], [7.691, 4.579, 11.66], [5.014, 1.647, 7.249], [7.331, 9.861, 10.774], [2.102, 2.342, 12.279], [6.356, 9.006, 6.175], [0.539, 3.223, 7.971], [4.599, 8.04, 7.974], [5.654, 2.397, 11.302], [8.801, 4.722, 10.47], [6.478, 5.681, 11.523], [5.016, 5.669, 5.925], [3.93, 6.607, 8.401], [5.594, 9.874, 14.226], [1.253, 7.39, 9.278], [2.368, 4.945, 11.753], [9.648, 1.973, 6.242], [4.716, 5.544, 7.503], [0.902, 0.991, 10.45], [10.43, 6.488, 8.958], [6.643, 5.344, 5.841], [5.637, 10.237, 8.764], [2.336, 6.854, 8.158], [2.965, 3.714, 7.384], [6.07, 1.26, 8.396], [9.935, 2.299, 12.463], [5.252, 6.609, 11.017], [10.417, 3.417, 6.452], [4.815, 8.59, 6.445], [10.337, 9.755, 13.912], [9.85, 0.458, 8.485], [3.206, 4.566, 14.884], [9.284, 3.024, 15.048], [4.422, 3.416, 11.518], [1.807, 7.263, 10.814], [3.967, 4.629, 5.178], [7.546, 1.38, 7.748], [0.984, 8.976, 9.05], [5.582, 0.975, 13.925], [3.644, 0.997, 6.66], [3.87, 9.921, 6.23], [9.304, 4.615, 6.221], [8.518, 4.586, 13.049], [1.226, 3.705, 5.469], [8.956, 6.025, 9.507], [9.661, 3.528, 13.53], [8.76, 9.914, 6.402], [3.258, 1.998, 5.413], [0.212, 10.269, 9.63], [6.367, 4.871, 18.904], [5.785, 2.092, 9.726], [7.03, 3.125, 11.651], [0.763, 0.096, 12.893], [2.073, 2.758, 8.337], [2.002, 6.882, 13.534], [3.497, 9.076, 21.853], [3.388, 3.243, 19.162], [2.433, 5.096, 19.505], [1.744, 7.962, 22.138], [3.346, 1.611, 17.8], [10.3, 6.095, 15.376], [8.452, 0.342, 19.034], [4.445, 1.721, 14.805], [8.588, 4.905, 16.963], [7.501, 7.226, 18.035], [7.015, 1.58, 14.383], [4.051, 10.166, 17.969], [7.288, 9.302, 18.358], [1.64, 1.411, 15.6], [10.495, 0.049, 23.241], [8.744, 4.146, 23.667], [5.243, 4.146, 23.674], [4.215, 6.495, 17.773], [8.746, 1.34, 23.616], [1.747, 9.4, 23.665], [5.838, 0.094, 19.035], [9.698, 8.869, 17.24], [10.404, 6.718, 18.245], [10.494, 9.076, 21.852], [8.743, 9.398, 23.667], [5.244, 6.589, 23.617], [3.496, 5.296, 23.243], [10.492, 1.299, 21.656], [3.497, 0.045, 23.244], [1.742, 6.59, 23.61], [8.689, 2.627, 20.072], [1.741, 1.342, 23.614], [10.368, 1.762, 19.336], [10.444, 8.62, 19.136], [7.118, 2.474, 17.439], [6.995, 0.047, 23.243], [3.497, 3.826, 21.852], [8.743, 2.711, 22.141], [0.748, 10.462, 18.645], [6.991, 3.827, 21.854], [3.496, 1.299, 21.661], [5.245, 9.397, 23.67], [9.015, 7.0, 16.567], [6.989, 6.55, 21.661], [2.702, 9.493, 16.488], [6.992, 9.078, 21.851], [1.699, 2.454, 19.99], [10.494, 6.548, 21.657], [8.743, 7.962, 22.141], [6.993, 5.295, 23.245], [0.779, 10.464, 16.507], [9.934, 1.777, 17.23], [8.164, 1.316, 15.915], [5.449, 7.503, 20.037], [3.094, 2.696, 15.863], [1.747, 4.148, 23.667], [3.496, 6.55, 21.66], [5.248, 1.34, 23.619], [1.465, 7.538, 20.029], [8.746, 6.587, 23.611], [0.34, 5.52, 19.736], [3.541, 7.029, 19.508], [10.496, 3.824, 21.852], [5.245, 7.959, 22.142], [1.746, 2.71, 22.14], [10.496, 5.296, 23.24], [8.669, 8.306, 19.979], [6.957, 1.74, 19.493], [3.875, 3.982, 17.318], [5.244, 2.709, 22.144], [6.993, 1.301, 21.659], [3.27, 8.977, 19.153], [7.238, 6.311, 19.685], [2.665, 8.064, 15.201], [4.166, 5.645, 16.221], [6.036, 8.605, 15.477], [5.43, 8.896, 17.191], [1.237, 3.988, 16.226], [9.695, 0.227, 15.058], [6.855, 4.347, 17.27], [8.781, 5.514, 19.987], [9.9, 9.555, 10.813], [2.245, 6.676, 16.131], [10.515, 3.79, 18.617], [4.458, 7.502, 15.142], [8.556, 8.736, 11.514], [5.171, 2.706, 19.964], [1.358, 5.38, 14.783], [10.101, 3.672, 16.797], [0.57, 4.304, 13.577], [9.182, 8.861, 13.248], [0.889, 8.982, 14.889], [8.515, 7.203, 10.552], [5.908, 5.088, 15.951], [7.382, 10.118, 16.497]]}, "run_times": ["melt and quench of 2 cells with the learned potential PET-MAD, 64 runs (168 atoms): 2,288 to 5,323 s each on 4 vCPUs (AMD EPYC, Intel Xeon).", "r²SCAN relaxation, 128 runs (168 atoms): 71 to 881 s each on 16 vCPUs (AMD EPYC, Intel Xeon).", "HSE06 single point, 4 runs (168 atoms): 429 to 846 s each on 16 vCPUs (AMD EPYC, Intel Xeon)."]}